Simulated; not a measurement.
{"formula": "HfFePtAl", "space_group": "F-43m", "property": "relaxed structure and formation energy", "method": {"name": "r²SCAN", "program": "dft", "known_error": "On magnetic metals in our tests, it missed measured formation enthalpies by 0.08 eV per atom and volumes by 2% on average. Its competing phases and elements may have used any of our builds. Put on one zero, their energies agreed within 0.13 meV per atom in nine of ten, but about one magnetic run in fifty ended in another state."}, "notes": ["A learned potential took the relaxation's first steps, and DFT finished it. No distortion of lower symmetry was looked for, except any that an order of spins or orbitals brings, so the crystal may be unstable against one.", "The values with spin–orbit coupling rest on a further run, with no atom moved and the spins started along c. All the others leave it out.", "The hull is built from a list of measured and predicted phases of these elements, in the same method. Most of those were relaxed by a learned potential and then loosely by DFT, which in a few left the potential's cell as it was.", "In our tests the cohesive energies of 22 transition metals missed by 0.4 eV per atom on average, and a compound carries its elements' errors in proportion.", "The states at the Fermi level are averaged over about 0.1 eV.", "Our list of phases has no other structure of this formula, so none was compared.", "r²SCAN puts the magnetic metals Cr, Fe and Co too low in energy beside many of their compounds, so one that has been made can seem unstable, most of all where that element is among its competing phases. In our tests, the formation energies of CoSb, Co₂P, Zr₂Co, HfCo₂, FeGe, FeSi and Cr₃Si lay about 0.1 to 0.2 eV per atom above measured ones, but those of Pt's alloys with Cr or Fe (CrPt₃, FePt, FePt₃ and Fe₃Pt) lay about as far below.", "r²SCAN can give a metal moments that are too large, or that the real one lacks, and can choose the wrong order."], "caution": "Some of these results are doubtful; see the notes after them.", "values": {"formation_energy_eV_per_atom": -0.724, "energy_above_hull_meV_per_atom": 114, "cohesive_energy_eV_per_atom": 5.8, "band_gap_eV": 0.0, "states_at_fermi_level_per_eV_per_atom": 0.34, "unenhanced_sommerfeld_coefficient_mJ_per_K2_per_mol_of_atoms": 0.8, "density_g_per_cm3": 12.41, "volume_Å3_per_atom": 15.27, "magnetic_order": "antiferromagnetic", "kind_of_order_is_decided_in_this_method": true, "net_moment_μB_per_formula_unit": 0.0, "formation_energy_with_spin_orbit_eV_per_atom": -0.727, "band_gap_with_spin_orbit_eV": 0.0, "states_at_fermi_level_with_spin_orbit_per_eV_per_atom": 0.34, "dimensions_of_bonding": 3, "is_polar": false, "nearest_neighbours_Å": {"Fe–Al": 2.71, "Hf–Fe": 2.71, "Hf–Pt": 2.71}, "neighbours": {"Hf": "4 Fe at 2.71 Å, 4 Pt at 2.71 Å and 6 Al at 3.13 Å", "Fe": "4 Al at 2.71 Å, 4 Hf at 2.71 Å and 6 Pt at 3.13 Å", "Pt": "4 Hf at 2.71 Å, 4 Al at 2.71 Å and 6 Fe at 3.13 Å", "Al": "4 Fe at 2.71 Å, 4 Pt at 2.71 Å and 6 Hf at 3.13 Å"}, "lowest_mixture_of_other_formulas": [{"formula": "HfPtAl", "space_group": "P-62c", "share_of_atoms": 0.75, "formation_energy_eV_per_atom": -1.118, "structure_is_from": "the Materials Project"}, {"formula": "Fe", "share_of_atoms": 0.25}], "energy_above_that_mixture_meV_per_atom": 114}, "structure": {"cell": {"a": 6.252}, "sites": [["Hf", "4a", 0, 0, 0], ["Fe", "4c", 0.25, 0.25, 0.25], ["Pt", "4d", 0.75, 0.75, 0.75], ["Al", "4b", 0.5, 0.5, 0.5]], "relaxed_in": "r²SCAN", "before_relaxation": {"source": "a calculated one from the Open Quantum Materials Database", "space_group": "F-43m", "cell": {"a": 6.253}, "sites": [["Hf", "4a", 0, 0, 0], ["Fe", "4c", 0.25, 0.25, 0.25], ["Pt", "4d", 0.75, 0.75, 0.75], ["Al", "4b", 0.5, 0.5, 0.5]]}}, "notes_on_the_results": {"notes": ["The formation energy is relative to hcp Hf, ferromagnetic bcc Fe, fcc Pt and fcc Al.", "In its magnetic order, a distortion strains the crystal by up to 0.2%, which is averaged out in the structure that is given."]}, "run_times": {"relaxation_and_ground_state": ["The learned potential PET-OMat, first guess at the structure, which DFT may not use (4 atoms): 10 s on 4 vCPUs (AMD EPYC).", "r²SCAN single point, 13 runs: from 7 s (4 atoms, 9×9×9 k-mesh, light settings) to 65 s (8 atoms, 720 k-points, spin-polarised) on 4 vCPUs (Intel Xeon), summing to 6.2 min.", "r²SCAN single point (16 atoms, 256 k-points, spin-polarised, light settings): 10 s on 16 vCPUs (AMD EPYC).", "r²SCAN relaxation, 2 runs (4 atoms, 9×9×9 k-mesh, spin-polarised, 5 steps): 16 to 18 s each on 4 vCPUs (Intel Xeon).", "r²SCAN relaxation, 5 runs (spin-polarised): from 12 s (4 atoms, 15×15×15 k-mesh, 3 steps) to 49 s (16 atoms, 147 k-points, 6 steps) on 16 vCPUs (Intel Xeon), summing to 2.0 min.", "r²SCAN single point with band energies (8 atoms, 720 k-points, bands at 186 k-points, spin-polarised): 56 s on 16 vCPUs (Intel Xeon).", "r²SCAN single point with density of states (8 atoms, 245 k-points, 1,960-point k-mesh for the density of states, spin-polarised): 15 s on 16 vCPUs (Intel Xeon).", "r²SCAN+SOC single point with density of states (8 atoms, 245 k-points, 1,960-point k-mesh for the density of states): 34 s on 16 vCPUs (Intel Xeon).", "Together these used 91 vCPU-minutes."]}}